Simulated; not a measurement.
{"formula": "Mn2SiO5", "space_group": "Pnnm", "property": "Bader charges", "method": {"name": "r²SCAN+U (U = 1.7 eV on Mn), with Bader's analysis of the density", "program": "our DFT code", "known_error": "In our tests on over 100 crystals, our DFT code's and VASP's mean charges of an element differed by 0.01 e in the median, and by about 0.3 e at most, in perchlorates, where our DFT code's match a calculation with all the electrons."}, "notes": ["Sites are numbered by element in the order of the structure's list, and are given only where an element's atoms differ by 0.05 e or more.", "A Bader charge is not an oxidation state: in a salt it's usually smaller, and in an alloy it also counts how the atoms share the space.", "Our own script averages the atoms' charges, and gives any maximum of the density on a bond between two like atoms of a non-metal or metalloid to those atoms.", "The remaining notes are on the crystal's structure and ground state.", "In our tests on oxides, the gap in r²SCAN with a U missed measured ones by 0.5 eV on average, and was about as often too wide as too narrow.", "r²SCAN+U can choose the wrong magnetic order, or give one to a crystal that really has none."], "caution": "The crystal's structure or ground state is in some doubt; see the notes after the results.", "structure": {"cell": {"a": 8.061, "b": 8.356, "c": 5.78}, "sites": [["Mn", "4e", 0, 0, 0.2463], ["Mn", "4g", 0.3609, 0.1213, 0], ["Si", "4g", 0.257, 0.7505, 0], ["O", "4g", 0.1335, 0.0781, 0], ["O", "4g", 0.3627, 0.5802, 0], ["O", "4g", 0.403, 0.8887, 0], ["O", "8h", 0.1472, 0.7674, 0.2317]], "relaxed_in": "r²SCAN+U (U = 1.7 eV on Mn)", "starting_structure": "a calculated one from the Alexandria database"}, "values": {"mean_charges_e": {"Mn": 1.89, "Si": 3.32, "O": -1.42}, "charges_of_unlike_sites_e": {"O1": -1.16, "O2": -1.45, "O3": -1.44, "O4": -1.52}, "mean_basin_volumes_Å3": {"Mn": 8.6, "Si": 2.8, "O": 14.6}}, "ground_state": {"method": "r²SCAN+U", "program": "our DFT code", "energy_above_hull_meV_per_atom": 34, "magnetic_order": "antiferromagnetic", "kind_of_order_is_decided_in_this_method": false}, "notes_on_the_results": {"notes": ["The basins leave out 4% of the cell, where the density is under 0.001 electrons per bohr³.", "The remaining notes are on the crystal's structure and ground state.", "The magnetic order is undecided, since the lowest states are too close to rank with confidence.", "The gap depends on the order: in r²SCAN+U and on the same k-points, another state, with a net moment of 2.0 μB per formula unit, has a gap that is 0.29 eV narrower.", "In its magnetic order, a distortion strains the crystal by up to 0.2% and shifts atoms by up to 0.01 Å, which is averaged out in the structure that is given."]}, "run_times": {"this_property": ["Our DFT code, r²SCAN+U single point with Bader charges (32 atoms, 128 k-points, spin-polarised): 2.2 min on 16 vCPUs (AMD EPYC)."]}}